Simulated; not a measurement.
{"formula": "C18H42N4O4", "space_group": "P-1", "property": "electric field gradients and quadrupole couplings", "method": {"name": "r²SCAN+rVV10", "program": "dft", "known_error": "In our tests on 74 crystals, 83 quadrupole couplings of various elements lay typically 10% from the measured ones, and within 25% four times in five, though small ones can be far off."}, "notes": ["The gradients are for atoms at rest. Vzz is the tensor's principal value of largest size. A coupling is the size of eQVzz/h, for the isotope's tabulated quadrupole moment Q (Stone, IAEA, INDC(NDS)-0833, 2021). A site's number counts its element's sites in the structure's order.", "Our tests had no ²H, and no ¹⁴N in a molecule. Where water or a CH₃, NH₃ or NH₄ group turns, a measured coupling is an average, and can be far smaller.", "The remaining notes are on the crystal's structure and ground state.", "In a crystal of molecules, the gap in r²SCAN+rVV10 was typically 35 to 45% narrower than by G₀W₀ in our tests."], "caution": "Some of these results are doubtful; see the notes after them.", "structure": {"cell": {"a": 5.106, "b": 7.295, "c": 14.645, "alpha": 105, "beta": 93.25, "gamma": 104.41}, "sites": [["C", "2i", -0.0034, 0.1119, 0.2813], ["C", "2i", 0.0687, 0.2502, 0.2189], ["C", "2i", 0.1656, 0.669, 0.8036], ["C", "2i", 0.1525, 0.8822, 0.3623], ["C", "2i", 0.2266, 0.024, 0.3018], ["C", "2i", 0.3084, 0.6563, 0.4462], ["C", "2i", 0.3829, 0.7963, 0.3848], ["C", "2i", 0.4627, 0.4305, 0.5309], ["C", "2i", 0.4738, 0.7709, 0.065], ["H", "2i", 0.0278, 0.2378, 0.6747], ["H", "2i", 0.058, 0.8088, 0.6512], ["H", "2i", 0.0913, 0.9583, 0.4292], ["H", "2i", 0.1256, 0.1712, 0.152], ["H", "2i", 0.1264, 0.5365, 0.4106], ["H", "2i", 0.1367, 0.6425, 0.9322], ["H", "2i", 0.1862, 1.0077, 0.7535], ["H", "2i", 0.112, 0.1825, 0.943], ["H", "2i", 0.2112, 0.5748, 0.7387], ["H", "2i", 0.2472, 0.3734, 0.2541], ["H", "2i", 0.2496, 0.7349, 0.5131], ["H", "2i", 0.2816, 0.9464, 0.2341], ["H", "2i", 0.2782, 0.0416, 0.9937], ["H", "2i", 0.2806, 0.3107, 0.4955], ["H", "2i", 0.2735, 0.5734, 0.1286], ["H", "2i", 0.3504, 0.7901, 0.8343], ["H", "2i", 0.4092, 0.143, 0.3377], ["H", "2i", 0.3785, 0.4147, 0.8745], ["H", "2i", 0.4043, 0.51, 0.5977], ["H", "2i", 0.4432, 0.7195, 0.3179], ["H", "2i", 0.4365, 0.0833, 0.5789], ["O", "2i", 0.1036, 0.55, 0.8679], ["O", "2i", 0.262, 0.8181, 0.0415], ["N", "2i", 0.2866, 0.151, 0.9617], ["N", "2i", 0.462, 0.6422, 0.1165]], "relaxed_in": "r²SCAN+rVV10", "starting_structure": "a measured one from the Crystallography Open Database"}, "values": {"sites": {"C1": {"Vzz_1e21_V_per_m2": -0.43, "asymmetry": 0.69}, "C2": {"Vzz_1e21_V_per_m2": -0.35, "asymmetry": 0.56}, "C3": {"Vzz_1e21_V_per_m2": 3.94, "asymmetry": 0.11}, "C4": {"Vzz_1e21_V_per_m2": -0.25, "asymmetry": 0.35}, "C5": {"Vzz_1e21_V_per_m2": -0.44, "asymmetry": 0.3}, "C6": {"Vzz_1e21_V_per_m2": -0.25, "asymmetry": 0.38}, "C7": {"Vzz_1e21_V_per_m2": -0.32, "asymmetry": 0.14}, "C8": {"Vzz_1e21_V_per_m2": -0.27, "asymmetry": 0.34}, "C9": {"Vzz_1e21_V_per_m2": 2.95, "asymmetry": 0.05}, "H1": {"Vzz_1e21_V_per_m2": 2.73, "asymmetry": 0.03, "isotope": "2H", "quadrupole_coupling_size_MHz": 0.189, "highest_NQR_line_MHz": 0.143}, "H2": {"Vzz_1e21_V_per_m2": 2.72, "asymmetry": 0.03, "isotope": "2H", "quadrupole_coupling_size_MHz": 0.188, "highest_NQR_line_MHz": 0.142}, "H3": {"Vzz_1e21_V_per_m2": 2.71, "asymmetry": 0.03, "isotope": "2H", "quadrupole_coupling_size_MHz": 0.187, "highest_NQR_line_MHz": 0.142}, "H4": {"Vzz_1e21_V_per_m2": 2.72, "asymmetry": 0.02, "isotope": "2H", "quadrupole_coupling_size_MHz": 0.188, "highest_NQR_line_MHz": 0.142}, "H5": {"Vzz_1e21_V_per_m2": 2.73, "asymmetry": 0.02, "isotope": "2H", "quadrupole_coupling_size_MHz": 0.188, "highest_NQR_line_MHz": 0.142}, "H6": {"Vzz_1e21_V_per_m2": 3.23, "asymmetry": 0.14, "isotope": "2H", "quadrupole_coupling_size_MHz": 0.223, "highest_NQR_line_MHz": 0.175}, "H7": {"Vzz_1e21_V_per_m2": 2.69, "asymmetry": 0.03, "isotope": "2H", "quadrupole_coupling_size_MHz": 0.186, "highest_NQR_line_MHz": 0.141}, "H8": {"Vzz_1e21_V_per_m2": 3.31, "asymmetry": 0.19, "isotope": "2H", "quadrupole_coupling_size_MHz": 0.229, "highest_NQR_line_MHz": 0.182}, "H9": {"Vzz_1e21_V_per_m2": 2.7, "asymmetry": 0.07, "isotope": "2H", "quadrupole_coupling_size_MHz": 0.186, "highest_NQR_line_MHz": 0.143}, "H10": {"Vzz_1e21_V_per_m2": 2.73, "asymmetry": 0.02, "isotope": "2H", "quadrupole_coupling_size_MHz": 0.188, "highest_NQR_line_MHz": 0.142}, "H11": {"Vzz_1e21_V_per_m2": 2.72, "asymmetry": 0.02, "isotope": "2H", "quadrupole_coupling_size_MHz": 0.188, "highest_NQR_line_MHz": 0.142}, "H12": {"Vzz_1e21_V_per_m2": 2.7, "asymmetry": 0.02, "isotope": "2H", "quadrupole_coupling_size_MHz": 0.186, "highest_NQR_line_MHz": 0.141}, "H13": {"Vzz_1e21_V_per_m2": 3.13, "asymmetry": 0.2, "isotope": "2H", "quadrupole_coupling_size_MHz": 0.217, "highest_NQR_line_MHz": 0.174}, "H14": {"Vzz_1e21_V_per_m2": 2.72, "asymmetry": 0.02, "isotope": "2H", "quadrupole_coupling_size_MHz": 0.188, "highest_NQR_line_MHz": 0.142}, "H15": {"Vzz_1e21_V_per_m2": 3.19, "asymmetry": 0.18, "isotope": "2H", "quadrupole_coupling_size_MHz": 0.22, "highest_NQR_line_MHz": 0.175}, "H16": {"Vzz_1e21_V_per_m2": 2.63, "asymmetry": 0.07, "isotope": "2H", "quadrupole_coupling_size_MHz": 0.182, "highest_NQR_line_MHz": 0.14}, "H17": {"Vzz_1e21_V_per_m2": 2.72, "asymmetry": 0.03, "isotope": "2H", "quadrupole_coupling_size_MHz": 0.188, "highest_NQR_line_MHz": 0.142}, "H18": {"Vzz_1e21_V_per_m2": 3.14, "asymmetry": 0.2, "isotope": "2H", "quadrupole_coupling_size_MHz": 0.217, "highest_NQR_line_MHz": 0.173}, "H19": {"Vzz_1e21_V_per_m2": 2.73, "asymmetry": 0.02, "isotope": "2H", "quadrupole_coupling_size_MHz": 0.188, "highest_NQR_line_MHz": 0.142}, "H20": {"Vzz_1e21_V_per_m2": 2.7, "asymmetry": 0.02, "isotope": "2H", "quadrupole_coupling_size_MHz": 0.187, "highest_NQR_line_MHz": 0.141}, "H21": {"Vzz_1e21_V_per_m2": 2.72, "asymmetry": 0.03, "isotope": "2H", "quadrupole_coupling_size_MHz": 0.188, "highest_NQR_line_MHz": 0.142}, "O1": {"Vzz_1e21_V_per_m2": -15.2, "asymmetry": 0.97, "isotope": "17O", "quadrupole_coupling_size_MHz": 9.43, "highest_NQR_line_MHz": 2.51}, "O2": {"Vzz_1e21_V_per_m2": 12.6, "asymmetry": 0.96, "isotope": "17O", "quadrupole_coupling_size_MHz": 7.82, "highest_NQR_line_MHz": 2.08}, "N1": {"Vzz_1e21_V_per_m2": -7.77, "asymmetry": 0.3, "Vzz_axis": "at 87° to the line to its nearest atom, an H", "isotope": "14N", "quadrupole_coupling_size_MHz": 3.84, "highest_NQR_line_MHz": 3.17}, "N2": {"Vzz_1e21_V_per_m2": -7.48, "asymmetry": 0.35, "Vzz_axis": "at 84° to the line to its nearest atom, an H", "isotope": "14N", "quadrupole_coupling_size_MHz": 3.7, "highest_NQR_line_MHz": 3.09}}}, "ground_state": {"method": "r²SCAN+rVV10", "program": "dft", "energy_above_hull_meV_per_atom": 53, "magnetic_order": "none"}, "notes_on_the_results": {"notes": ["By Löwdin's projections, N1's p orbital along the axis of Vzz holds 1.69 electrons, and the two across it 1.29 each on average; N2's p orbital along the axis of Vzz holds 1.68 electrons, and the two across it 1.29 each on average. These counts move charge from anions to cations, so they compare only between sites with like neighbours, and to about 0.03 electron. In our tests such counts followed large changes of a gradient, but not always those of about 10%.", "Where the asymmetry is near 1, Vzz's sign and axis say little.", "The remaining notes are on the crystal's structure and ground state.", "Its volume ends 8% smaller than in the measured structure from which it began. The calculation leaves out thermal and zero-point expansion."]}, "run_times": {"this_property": ["r²SCAN+rVV10 single point with electric field gradients (68 atoms, 96 k-points): 25 s on 16 vCPUs (AMD EPYC).", "r²SCAN+rVV10 single point (68 atoms, 96 k-points): 52 s on 16 vCPUs (AMD EPYC).", "Together these used 21 vCPU-minutes."]}}